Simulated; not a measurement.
{"formula": "CrPd3", "space_group": "I4/mmm", "property": "magnetic ground state among collinear orders", "method": {"name": "r²SCAN", "program": "dft", "known_error": "On metals of V to Ni other than oxides and halides in our tests, it told rightly whether a magnet has a net moment or is an antiferromagnet in 82 of 96, made strong magnets' net moments 14% too large on average, and gave moments to 13 of 22 that have no magnetic order. Its competing phases and elements may have used any of our builds. Put on one zero, their energies agreed within 0.13 meV per atom in nine of ten, but about one magnetic run in fifty ended in another state."}, "notes": ["The moments are spins alone, and a site's is that within a sphere whose radius is about 0.4 of its atom's shortest bond.", "A label such as Pd3 counts that element's sites, in the structure's order.", "r²SCAN puts the magnetic metals Cr, Fe and Co too low in energy beside many of their compounds, so one that has been made can seem unstable, most of all where that element is among its competing phases.", "Plain r²SCAN's moments in the antiferromagnetic metals that we tested were about right where the measured ones are large, but 1 to 2 μB too high where those are about 2 μB or less. Plain r²SCAN also gives moments, small or large, to many metals that have no magnetic order."], "caution": "Some of these results are doubtful; see the notes after them.", "structure": {"cell": {"a": 3.887, "c": 15.626}, "sites": [["Cr", "4e", 0, 0, 0.1252], ["Pd", "4c", 0, 0.5, 0], ["Pd", "4d", 0, 0.5, 0.25], ["Pd", "4e", 0, 0, 0.3752]], "relaxed_in": "r²SCAN", "starting_structure": "a guess, made by putting other elements into another crystal's structure, and relaxing or resizing it with learned potentials"}, "values": {"magnetic_order": "antiferromagnetic", "kind_of_order_is_decided_in_this_method": true, "net_moment_μB_per_formula_unit": 0.0, "site_moments_μB": {"Cr": [3.39, -3.39], "Pd3": [0.08, -0.08]}, "list_of_orders": [{"order": "the ground state's order (spins opposed in all of the Cr–Cr pairs at 3.84 Å, all at 3.92 Å and half at 4.76 Å)", "energy_meV_per_magnetic_atom": -120}, {"order": "spins opposed in all of the Cr–Cr pairs at 3.84 Å, none at 3.92 Å and all at 4.76 Å", "energy_meV_per_magnetic_atom": -66}, {"order": "spins opposed in none of the Cr–Cr pairs at 3.84 Å, all at 3.92 Å and half at 4.76 Å", "energy_meV_per_magnetic_atom": -56}, {"order": "spins opposed in none of the Cr–Cr pairs at 3.84 Å, none at 3.92 Å and all at 4.76 Å", "energy_meV_per_magnetic_atom": -44}, {"order": "parallel spins", "energy_meV_per_magnetic_atom": 0}]}, "ground_state": {"method": "r²SCAN", "program": "dft", "energy_above_hull_meV_per_atom": 7}, "notes_on_the_results": {"notes": ["By their coarse meshes of k-points, the list's energies can be several meV off.", "The crystal lies 7 meV per atom above another structure of this formula, one from the Materials Project in space group Pm-3m.", "Spins are opposed in all of the Cr–Cr pairs at 3.89 Å and in all at 3.91 Å.", "This is the lowest state found from eight collinear starts. The list's distances and energies, per Cr, are from rougher runs with fewer k-points, on the structure relaxed from parallel spins. With the two compared states relaxed and with the full k-points, this state lies 125 meV per Cr below parallel spins. The list leaves out further states, from −12.6 up."]}}